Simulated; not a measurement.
{"material": "amorphous In₅₇Ga₃₃Sn₁₀ oxide", "nominal_atomic_percent": {"Ga": 12.94, "In": 22.35, "O": 60.78, "Sn": 3.92}, "how_its_cells_were_made": "The learned potential PET-MAD-S 1.6 cooled 6 melts of about 101 atoms (starting temperature 3300 to 3600 K) at 73 to 78 K/ps, with its pressure corrected to DFT's, to 45% of their starting temperature, and then to 300 K in a few ps. VASP, in r²SCAN+rVV10 without spin, then relaxed each glass's atoms and volume at 0 K. Springs kept the hot anions from pairing. So fast a quench leaves more disorder than a real glass has, and the composition may really crystallise or unmix.", "cells": 6, "density": {"method": "The volume that VASP's r²SCAN+rVV10 gave after the learned potential's quench.", "known_error": "It was 4% from the measured density (root mean square) in 45 oxide glasses and dense films.", "g_per_cm3": 6.36}, "thermal_conductivity": {"method": "Calculated by the harmonic theory of Allen and Feldman, in r²SCAN+rVV10 without spin, by our plane-wave PAW DFT code. That relaxed each cell's atoms again at its volume, to 0.003 eV/Å, and found its force constants by perturbation theory, at 500 eV and Γ. They were interpolated to 4×4×4 wavevectors, with the long-ranged forces of the Born charges. A mode's diffusivity sums its couplings to the others by the heat flux, and we gave that sum's delta function a Gaussian's standard deviation of 0.99 to 1 meV, which is four spacings of the lower half of the modes. The modes have Bose–Einstein statistics, and the structure is frozen at every temperature. Anharmonicity, the long free paths of sound waves, any electrons' heat and a film's interfaces are left out.", "known_error": "It usually reads low, and it failed its check on films. For about 55 bulk oxide glasses at room temperature, it gave a median 0.8 of the measured value, and 0.65 to 1.1 for eight in ten. About a quarter of those were measured as diffusivities, which we multiplied by our own heat capacities. For 19 oxide and nitride films the median was 0.8 too, but that range was 0.5 to 1.6, and it predicted the changes between one laboratory's films no better than assuming none. In–Zn and In–Ga–Zn oxides read 0.45 to 0.75, and no oxide of Hf or Zr could be checked. Other temperatures are nearly unchecked, and the cold values can be much lower still, as Si₃N₄'s was at 100 K.", "numerical_tests": "In tests on three to fourteen oxide cells each, other k-points, a higher cutoff or HSE06 moved the value at 300 K by under 2%. Twice the atoms moved Al₂O₃'s by 2%, and SiO₂'s by −1 ± 8%. VASP's force constants, with our own sum, agreed within 3% in two cells.", "at_300_k_w_per_m_k": 0.798, "its_standard_error_over_the_cells": 0.02, "by_cell_at_300_k_w_per_m_k": {"1": 0.82, "2": 0.848, "3": 0.75, "4": 0.881, "5": 0.724, "6": 0.768}, "thermal_diffusivity_at_300_k_mm2_per_s": 0.319, "by_temperature_w_per_m_k": {"100 K": 0.445, "150 K": 0.588, "200 K": 0.685, "250 K": 0.752, "300 K": 0.798, "400 K": 0.855, "500 K": 0.885, "600 K": 0.903}}, "minimum_thermal_conductivity": {"method": "Cahill and Pohl's formula, for comparison, with the speeds of sound from Voigt's averages of VASP's r²SCAN+rVV10 elastic constants. For those a learned potential proposed how the ions follow a strain.", "known_error": "For about 75 oxides and nitrides, the value at 300 K was a median 1.0 times the measured one, and 0.7 to 1.6 for eight in ten. Such cells' Young's moduli average about a fifth under the measured ones, so the speeds are probably a tenth low.", "longitudinal_and_transverse_speeds_km_per_s": [5.09, 2.56], "at_300_k_w_per_m_k": 0.93, "at_high_temperature_w_per_m_k": 1.0}, "thermodynamics": {"method": "Our harmonic sums over the same r²SCAN+rVV10 modes of our DFT code, at constant volume.", "known_error": "They weren't checked against measurements. They leave out anharmonicity, expansion, the glass transition and the configurational entropy.", "heat_capacity_j_per_g_k": {"100 K": 0.173, "150 K": 0.253, "200 K": 0.314, "250 K": 0.36, "300 K": 0.393, "400 K": 0.434, "500 K": 0.458, "600 K": 0.472}, "vibrational_entropy_at_300_k_j_per_k_and_mole_of_atoms": 21.2, "zero_point_energy_mev_per_atom": 64.6}, "vibrations": {"method": "Our sums over the same harmonic r²SCAN+rVV10 modes and Allen–Feldman diffusivities of our DFT code, with the cells pooled. A participation ratio is 1 where all atoms share a mode's energy equally.", "known_error": "They weren't checked against measurements. In four cells of various glasses, VASP's wavenumbers agreed within about 5 cm⁻¹ (root mean square). So small a cell describes the lowest band poorly, and overstates a localised mode's participation ratio.", "columns": ["per cent of the modes", "their mean diffusivity in mm²/s", "per cent of the conductivity at 300 K", "their mean participation ratio at Γ", "per cent of the infrared intensity at Γ, by the Born charges of every cell"], "by_wavenumber_per_cm": {"0 to 50": [1.8, 0.861, 6.3, 0.19, 0.2], "50 to 100": [8.6, 0.488, 16.7, 0.27, 1.3], "100 to 150": [11.3, 0.418, 18.6, 0.32, 2.2], "150 to 200": [9.9, 0.373, 14.2, 0.39, 3.8], "200 to 250": [9.0, 0.302, 10.0, 0.39, 5.8], "250 to 300": [8.0, 0.235, 6.6, 0.39, 7.3], "300 to 350": [6.7, 0.214, 4.8, 0.32, 8.9], "350 to 400": [5.5, 0.215, 3.7, 0.25, 11.5], "400 to 450": [5.8, 0.268, 4.5, 0.26, 16.1], "450 to 500": [6.3, 0.272, 4.6, 0.26, 13.1], "500 to 550": [6.0, 0.239, 3.5, 0.26, 9.5], "550 to 600": [5.6, 0.22, 2.8, 0.23, 6.3], "600 to 650": [5.0, 0.18, 1.8, 0.19, 5.3], "650 to 700": [4.8, 0.145, 1.2, 0.15, 4.2], "700 to 750": [3.1, 0.09, 0.5, 0.09, 2.3], "750 to 800": [1.8, 0.045, 0.1, 0.04, 1.8], "800 to 850": [0.6, 0.019, 0.0, 0.03, 0.3]}}, "dielectric_response": {"method": "Perturbation theory in r²SCAN+rVV10 by our DFT code, on a shifted 2×2×2 mesh, with the ions' part from the harmonic modes at Γ. One soft mode can dominate that part in a cell, so these are medians over every cell.", "known_error": "These weren't themselves checked against measurements. In 356 oxide cells both constants were a median 2% above those of a method in VASP, whose static constant erred by about 25% against measured oxides. That one was 1.6 to 1.8 times too high for five of nine films with much La or Zr, and only 0.4 to 0.6 of the four highest measured constants, those of Nb₂O₅, SrTa₂O₆, LaLuO₃ and a bismuth borate.", "electronic_dielectric_constant": 4.19, "static_dielectric_constant": 15.2, "mean_born_charges_e": {"Ga": 2.97, "In": 3.27, "O": -2.1, "Sn": 4.01}}, "run_times": ["r²SCAN+rVV10 relaxation, perturbation theory with a field and Allen–Feldman sums in our DFT code, 6 runs (97 to 102 atoms): 566 to 940 s each on 16 vCPUs (AMD EPYC)."]}